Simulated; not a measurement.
{"formula": "Y5Ga4", "space_group": "C2/m", "property": "magnetic ground state among collinear orders", "method": {"name": "r²SCAN", "program": "dft", "known_error": "On metals with no moment on V to Ni or in an f shell in our tests, it told rightly whether a magnet has a net moment or is an antiferromagnet in 4 of 7, gave moments to 7 of 18 that have no magnetic order, and made weak magnets' moments several times too large. Its competing phases and elements may have used any of our builds. Put on one zero, their energies agreed within 0.13 meV per atom in nine of ten, but about one magnetic run in fifty ended in another state."}, "notes": ["The moments are spins alone, and a site's is that within a sphere whose radius is about 0.4 of its atom's shortest bond.", "A label such as Y1 counts that element's sites, in the structure's order.", "The polarisation is averaged over about 0.1 eV."], "caution": "Some of these results are doubtful; see the notes after them.", "structure": {"cell": {"a": 10.882, "b": 4.41, "c": 10.051, "beta": 112.07}, "sites": [["Y", "2a", 0, 0, 0], ["Y", "4i", 0.1019, 0, 0.3918], ["Y", "4i", 0.2412, 0, 0.8224], ["Ga", "4i", 0.3865, 0, 0.3917], ["Ga", "4i", 0.4512, 0, 0.1673]], "relaxed_in": "r²SCAN", "starting_structure": "a calculated one from the Alexandria database"}, "values": {"magnetic_order": "ferromagnetic", "kind_of_order_is_decided_in_this_method": true, "net_moment_μB_per_formula_unit": 1.4, "magnetisation_T": 0.073, "site_moments_μB": {"Y1": 0.13, "Y2": 0.11, "Y3": 0.12}, "spin_polarisation_at_fermi_level_percent": 45, "list_of_orders": [{"order": "parallel spins", "energy_meV_per_magnetic_atom": 0}, {"order": "no moments", "energy_meV_per_magnetic_atom": 7.5}]}, "ground_state": {"method": "r²SCAN", "program": "dft", "energy_above_hull_meV_per_atom": 29}, "notes_on_the_results": {"notes": ["By their coarse meshes of k-points, the list's energies can be several meV off.", "DFT often gives a metal weak moments that the real one lacks, so this one's may not be real.", "This is the lowest state found from seven collinear starts. The list's distances and energies, per Y, are from rougher runs with fewer k-points, on the structure relaxed from parallel spins. With the two compared states relaxed and with the full k-points, the best other state lies 4.8 meV per Y higher."]}}